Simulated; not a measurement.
{"fragment": "CH3CH", "formula": "C2H4", "face": "TiN(100)", "about": "Part of a network of reactions for the thermal atomic layer deposition of TiN on itself. The slab was cut from the crystal at rev-vdW-DF2's lattice (a = 4.230 Å), and is 6.4 Å thick, with its lowest 50% of atoms held and N and Ti outermost. In rev-vdW-DF2 it had the lowest surface energy of 6 endings with the film's own formula, of 6 low-index faces that aren't polar, each in its smallest cell. In rev-vdW-DF2's tests of this slab with Cl, CO and an adatom, a finer k-mesh than the energies' moved an energy of adsorption by up to 0.03 eV (1.4%), a wider cell (where the site was the same) by 0.010 eV (0.5%), and more held layers by 0.12 eV (6.2%), where the percentages are of those energies' mean size. Its low work function can bring the program's warning of density in the vacuum, but 7.5 Å more vacuum moved the energies of NH₃, NH₂ and Br by under 0.001 eV (0.1% of their binding). Vibrations are taken on a rigid slab, so by the reduced mass the stretch of a bond to one of its N, other than H's, can be a quarter or more too low.", "method": "Plane-wave PAW DFT. rev-vdW-DF2 made the structures and vibrations, from starts that learned potentials proposed, and r²SCAN+rVV10, optB88-vdW and RPBE are single points on those structures. optB88-vdW is close kin to rev-vdW-DF2, so their agreement shows little, and RPBE has no dispersion, so it binds large fragments too weakly. A star marks what is adsorbed. Each fragment is alone in its cell on a clean face, where a film that grows is crowded and rough. Energies are electronic, with no zero-point energy unless they say so. The slab is Ti48N48, with its lowest 48 atoms held, in a cell of 1.07 nm² by 22.5 Å, with a dipole correction. Its k-mesh is 2×2 shifted for structures and 3×3 for energies, which are extrapolated from a Gaussian smearing of 0.2 eV. Each energy had a search for lower electronic states. rev-vdW-DF2's also tested for a magnet, and the other methods have spin only where it found one. Free molecules and solids were relaxed in rev-vdW-DF2 too, in cells and meshes of their own, and each method has one cutoff for them and the slab. Atoms count as bonded within 1.22 times the sum of their covalent radii plus 0.1 Å, and hollows of different stacking aren't told apart. Wavenumbers are with the slab held still, so by the reduced mass the stretch of a bond to one of its atoms is too low, by up to about half where that atom is much the lighter.", "search": "The learned potential PET-MAD relaxed 40 starts, which were made by docking it at random sites. It then tried 16 changes to the lowest. Another learned potential relaxed 96 more starts. DFT relaxed 2 of the proposed structures.", "known_errors": ["Against 9 binding energies of H, O and small molecules on Ru, Rh and Ir, derived from measurements, the mean absolute error was 0.33 eV (29% of the mean size) in rev-vdW-DF2, 0.49 (43%) in r²SCAN+rVV10, 0.33 (29%) in optB88-vdW and 0.29 (25%) in RPBE. In rev-vdW-DF2, all of them were too strong. RPBE's error is mostly that of NH₃ and two alkanes, which it binds too weakly or not at all. In rev-vdW-DF2, 7 differences between them of over 0.2 eV (0.61 on average) were 25% off, and 100% had the right sign. So rev-vdW-DF2 missed our pass mark (0.2 eV and 25%, with differences under 50% off and 85% right in sign). Trends between faces are barely tested. No measured case had a halogen, a precursor or a large ligand, or was on Mo or a compound.", "A random 75 early fragments were searched again, about three times as hard and from another seed. In rev-vdW-DF2 that found a state over 0.1 eV lower (3% of a mean formation energy) in 6 of them, by at most 0.8 eV. The larger ones among them had had about 50 to 65 starts on PET-MAD, where later ones have 112."], "formation_energy_eV": {"reaction": "2 CH4(g) → CH3CH* + 2 H2(g)", "rev-vdW-DF2": 2.39, "r²SCAN+rVV10": 2.53, "optB88-vdW": 2.38, "RPBE": 3.24, "range": "0.86 eV, 33% of their mean size (0.15 eV without RPBE)", "signs": "agree"}, "in_rev-vdW-DF2": {"bonded": "C to 1 N and 2 Ti", "bonds_to_the_slab_Å": {"C1–N(s)": [1.46], "C1–Ti(s)": [2.17, 2.63]}, "own_bonds_Å": {"C1–H2": 1.13, "C1–C3": 1.52, "C3–H4": 1.11, "C3–H5": 1.11, "C3–H6": 1.1}, "bader_charge_e": -0.12, "bader_charges_e": {"C1": -0.0, "H2": -0.08, "C3": 0.01, "H4": -0.02, "H5": -0.05, "H6": 0.01}, "work_function_eV": {"clean": 3.17, "with_it": 3.12}, "d_band_centre_of_the_bonded_atoms_when_clean_eV": 0.79, "largest_move_of_a_slab_atom_Å": 0.13, "wavenumbers_cm-1": "101 160 242 349 402 602 752 990 1014 1047 1351 1360 1404 1442 2638 2848 2892 2986", "poses_and_their_eV_above_it_on_the_structures_mesh": [["C to 1 N and 2 Ti", 0.0], ["C to 1 Ti", 0.51]], "structure_Å": "C1 0.00 0.00 1.41; H2 1.04 0.13 1.82; C3 -0.88 -0.63 2.47; H4 -0.62 -1.69 2.70; H5 -1.95 -0.60 2.21; H6 -0.80 -0.06 3.41; Ti(s) 2.12 -0.20 -0.15; Ti(s) -0.48 1.53 -0.06; N(s) -0.04 -0.64 0.09"}, "run_times": ["a search for a fragment's poses with the learned potential PET-MAD (102 atoms): 157 s on 16 vCPUs (AMD EPYC).", "relaxations with a learned potential, and not DFT (102 atoms): 11 s on one shared H100.", "rev-vdW-DF2 relaxation of a slab, 3 runs (96 to 102 atoms): 66 to 116 s each on 16 vCPUs (AMD EPYC, Intel Xeon).", "rev-vdW-DF2 single point on a slab, with a search for lower electronic states, 3 runs (96 to 102 atoms): 50 to 470 s each on 16 vCPUs (AMD EPYC, Intel Xeon).", "r²SCAN+rVV10 single point on a slab, with a search for lower electronic states, 2 runs (96 to 102 atoms): 131 to 470 s each on 16 vCPUs (AMD EPYC, Intel Xeon).", "optB88-vdW single point on a slab, with a search for lower electronic states, 2 runs (96 to 102 atoms): 72 to 105 s each on 16 vCPUs (AMD EPYC, Intel Xeon).", "RPBE single point on a slab, with a search for lower electronic states, 2 runs (96 to 102 atoms): 47 to 90 s each on 16 vCPUs (Intel Xeon).", "rev-vdW-DF2 force constants of an adsorbate by finite differences in the DFT code (102 atoms): 1,061 s on 16 vCPUs (Intel Xeon)."]}